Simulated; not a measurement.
{"material": "A free film of polar orthorhombic (Pca2₁) HfO2 with (001) faces, 6 layers of cations thick, at its crystal's own lattice, with 1 × (H2O taken up) on each face of the cell", "series": ["A free film of polar orthorhombic (Pca2₁) HfO2 with (001) faces, 6 layers of cations thick, at its crystal's own lattice, with both faces ended alike. What changes is the ending.", "A free film of HfO2 with faces that come from the fluorite cube's {100}, 6 layers of cations thick, at its crystal's own lattice, with 1 × (H2O taken up) on each face of the cell. What changes is the phase and its face.", "A free film of a compound in the phase polar orthorhombic (Pca2₁) with (001) faces, 6 layers of cations thick, at its crystal's own lattice, with 1 × (H2O taken up) on each face of the cell. What changes is the compound.", "A free film of polar orthorhombic (Pca2₁) HfO2 with (001) faces, 6 layers of cations thick, at its crystal's own lattice, with n × (H2O taken up) on each face of the cell. What changes is the number n.", "A free film of polar orthorhombic (Pca2₁) HfO2 with (001) faces, 6 layers of cations thick, at its crystal's own lattice, with 1 × (H2O taken up) on each face of the cell. What changes is what cancels the polarisation's bound charge."], "method": "Plane-wave PAW DFT in VASP 6.6.1, with static nuclei and a 600 eV cutoff, on a neutral periodic film of Hf12O26H4 with 14 Å of vacuum and a dipole correction. It was cut from the crystal's r²SCAN+rVV10 structure (indexed on a cell of 5.225, 5.015 and 5.038 Å at 90.0°, 90.0° and 90.0°), with a face of 5.015 × 5.225 Å at 90.0°. Energies are on a 2×2 k-mesh that is shifted off Γ. Levels are on a 2×2 one with Γ, which can miss a band's edge, and so are HSE06's energies, as differences from r²SCAN+rVV10's. One-shot HSE06 is HSE06's energy and levels on r²SCAN+rVV10's orbitals, without self-consistency. There is no vibrational energy, substrate or electrode. The learned potential PET-MAD, with an electrostatic term of ours, relaxed 906 arrangements of a face on 1 cut of the crystal, with the inside held, and then 67 whole films. It also relaxed 2 starts made from the forms that like films take at another thickness or strain, in a smaller cell or in a like compound. This film comes from such a start. With steps from PET-MAD, r²SCAN+rVV10 relaxed 7 structures, and this is the lowest. The others ended +0.35, +0.94, +1.01, +1.06, +1.10 and +1.11 eV from it. One that only DFT keeps may have little or no barrier against leaving its phase. No larger cell was searched, and no other phase unless this film or a like one fell into it. Every atom was free, with no symmetry. The other functionals' values are single points on that structure and on its crystal's. By our own marks, a film keeps its phase if at most a twentieth of its middle layers' bonds break, as few are new, and as vectors they lie within 0.35 Å of the crystal's on average. A bond that moves by over 1.2 Å counts as broken.", "known_errors": ["r²SCAN+rVV10's adsorption energies of water, with no vibrations, against 10 heats measured on oxides' powders: 39% off on average (our mark is 25%), and 10 are too large in size; the changes between them are 59% off (mark 50%), and 26 of 33 go the right way. This missed our marks.", "r²SCAN+rVV10's adsorption energies of water and ammonia, with no vibrations, against 6 from thermal desorption off single faces of TiO2 and MgO: 24% off on average (our mark is 25%), and 5 are too large in size; the changes between them are 40% off (mark 50%), and 6 of 6 go the right way. This met our marks.", "r²SCAN+rVV10's surface energies with water, against 7 measured on powders: 62% off on average (our mark is 25%), and 0 are too large in size; the changes between them are 92% off (mark 50%), and 13 of 17 go the right way. This missed our marks.", "The crystals' ionisation energies in HSE06, one-shot or self-consistent, against 9 from photoemission on oxides and GaN: 7% off on average (our mark is 10%), and 3 are too large in size; the changes between them are 71% off (mark 50%), and 24 of 27 go the right way. This missed our marks.", "A search with twice the effort, from another seed, found a lower form, by over 0.02 J/m², in 3 of 34 films with an ending or moved ions that keep their phase. The largest gain was 0.09 J/m², or 8% of their mean surface energy.", "The records give the forms so found, but a film with no such start may have missed as much.", "With hydrogen on the faces, the levels depend on which of several nearly tied arrangements is lowest. In 33 of our first 94 watered films with several forms, those within 0.1 eV of each other differed by over 0.5 eV in the vacuum's step, and by up to 1.9 eV, or 30% of an ionisation energy.", "In PBEsol, Quantum ESPRESSO's energies for each area differ from VASP's by 1.1% on average, in 82 of our bare films.", "On average over the 348 of our bare HfO2 films that had both, one-shot HSE06 differs from self-consistent HSE06 by 0.3% in the energy for each area, +0.05 eV (+0.6%) in the ionisation energy and +0.13 eV (+2.5%) in the gap.", "Another code, our DFT code, with its own PAW files, puts the polar, antipolar and tetragonal crystals' r²SCAN+rVV10 energies over the monoclinic's within 2.1 meV per cation of VASP's, and within 3.5%."], "doubts": ["Some of these results are doubtful; see the notes after them."], "thickness_at_the_crystal's_density_nm": 1.51, "r²SCAN+rVV10_phase": "Of the 42 bonds that its middle has as cut, it has broken 9, and it has made 5 new. As vectors they lie 0.86 Å from the crystal's. The coordination there is 6.8. So it has left its phase, as it was cut. Of the compound's crystals that we calculated, each turned and strained to fit, the nearest to its middle is monoclinic (P2₁/c), with the atoms a root-mean-square 0.15 Å off, and the next is non-polar orthorhombic (Pbcn), at 0.35 Å. That is no close fit.", "energies": {"about": "The film's energy over that of its crystal and the gases, for the area of its two faces, so it's their mean. The cell takes up 2 H2O, as free molecules at 0 K.", "excess_energy_J_per_m2": {"r²SCAN+rVV10": 0.689, "r²SCAN": 0.477, "PBEsol": 0.416, "LDA": 0.414, "one-shot HSE06": 0.415, "HSE06": 0.408, "spread_as_percent_of_the_main_value": 41}, "the_compound's_usual_phase": "monoclinic (P2₁/c)", "the_film's_energy_over_that_phase's_crystal_and_the_gases_meV_per_cation": {"r²SCAN+rVV10": 232.6, "r²SCAN": 191.7, "PBEsol": 173.4, "LDA": 161.3, "one-shot HSE06": 185.1, "HSE06": 183.6}, "its_own_crystal's_part_of_that_meV_per_cation": {"r²SCAN+rVV10": 44.8, "r²SCAN": 61.7, "PBEsol": 60.0, "LDA": 48.6, "one-shot HSE06": 71.9, "HSE06": 72.4}, "coverage": "3.82 × (H2O taken up) per nm²", "energy_of_the_change_from_the_bare_film_eV": {"for": "each (H2O taken up)", "r²SCAN+rVV10": -1.965, "r²SCAN": -1.787, "PBEsol": -1.769, "LDA": -2.285, "one-shot HSE06": -1.582, "HSE06": -1.583, "methods_agree_on_the_sign": "yes"}}, "r²SCAN+rVV10_stress": {"about": "The film's stress beyond its crystal's, as the mean of its two faces. It's positive where a face would shrink, and x is along the cell's first axis.", "excess_stress_N_per_m": {"xx": -3.47, "yy": 3.21, "xy": -0.98}}, "r²SCAN+rVV10_polarisation": {"the_crystal's_bound_charge_by_formal_charges": "0.91 e on each face of the cell (56 μC/cm²), positive on the bottom"}, "levels_eV": {"the_top's_vacuum_over_the_bottom's": {"r²SCAN+rVV10": 0.47, "r²SCAN": 0.47, "PBEsol": 0.45, "LDA": 0.46, "HSE06": 0.48}, "about_the_edges": "Against the vacuum beside each face. The film's own edges are its last filled and first empty levels, wherever in the film they lie.", "the_film's_own_edges": {"r²SCAN+rVV10": {"top": {"ionisation_energy": 7.06, "electron_affinity": 2.44}, "bottom": {"ionisation_energy": 6.59, "electron_affinity": 1.97}, "gap": 4.62}, "one-shot HSE06": {"top": {"ionisation_energy": 7.85, "electron_affinity": 1.96}, "bottom": {"ionisation_energy": 7.38, "electron_affinity": 1.49}, "gap": 5.89}, "HSE06": {"top": {"ionisation_energy": 7.82, "electron_affinity": 2.04}, "bottom": {"ionisation_energy": 7.34, "electron_affinity": 1.56}, "gap": 5.78}}}, "r²SCAN+rVV10_structure": {"about": "Coordinations are Hoppe's effective ones, with their weighted bond lengths. An anion's charge is Bader's, with its hydrogens'. A face's anions are those down to 1.2 Å under its outer layer of cations.", "space_group_within_0.05_A": "P1", "its_cut_leaves_two_like_faces": false, "the_crystal": {"coordination": 6.8, "bond_A": 2.131, "bader_charge_e": 2.66, "anions": ["4 O on 3 cations at 2.10 Å, -1.32 e", "4 O on 4 cations at 2.17 Å, -1.34 e"]}, "layers_of_cations_from_the_top": {"coordination": [6.1, 6.8, 6.8, 6.7, 6.7, 6.0], "bond_A": [2.101, 2.128, 2.125, 2.124, 2.123, 2.101], "bader_charge_e": [2.63, 2.66, 2.65, 2.65, 2.65, 2.64]}, "spacings_between_them_A": [2.592, 2.625, 2.623, 2.625, 2.613], "their_changes_from_the_crystal's_percent": [2.9, 4.2, 4.1, 4.2, 3.7], "each_face's_anions_and_any_foreign_ones_inside": {"top": ["1 O on 2 cations at 1.99 Å, -1.25 e", "1 O on 3 cations at 2.11 Å, -1.33 e", "2 OH on 2 cations at 2.16 Å, -0.67 e"], "bottom": ["1 O on 2 cations at 2.00 Å, -1.27 e", "1 O on 3 cations at 2.09 Å, -1.32 e", "2 OH on 2 cations at 2.16 Å, -0.67 e"]}, "cell_A": [[5.015, 0.0, 0.0], [0.0, 5.225, 0.0], [0.0, 0.0, 30.4]], "fractional_positions": {"H": "0.7472 0.8237 0.7696; 0.3969 0.3976 0.7685; 0.3450 0.3148 0.2476; 0.8529 0.6453 0.2304", "O": "0.8842 0.9436 0.7602; 0.3818 0.0942 0.7540; 0.4892 0.5413 0.7535; 0.9499 0.5106 0.7051; 0.4970 0.8901 0.6794; 0.9961 0.9862 0.6741; 0.5363 0.3654 0.6591; 0.0516 0.4201 0.6158; 0.5095 0.7952 0.5960; 0.0024 0.8829 0.5888; 0.4513 0.2605 0.5702; 0.9489 0.3264 0.5297; 0.4998 0.7021 0.5105; 0.0066 0.7887 0.5027; 0.5596 0.1623 0.4831; 0.0594 0.2335 0.4434; 0.5043 0.6083 0.4251; 0.9969 0.6965 0.4165; 0.4429 0.0650 0.3956; 0.9486 0.1411 0.3559; 0.5041 0.5212 0.3398; 0.0115 0.6007 0.3320; 0.5792 0.9681 0.3054; 0.0857 0.0630 0.2687; 0.4842 0.4398 0.2548; 0.9819 0.5533 0.2475", "Hf": "0.2144 0.7939 0.7266; 0.6901 0.2078 0.7161; 0.7917 0.6675 0.6443; 0.2904 0.1047 0.6278; 0.2124 0.5755 0.5572; 0.7133 0.0095 0.5423; 0.7935 0.4806 0.4709; 0.2929 0.9154 0.4560; 0.2150 0.3879 0.3848; 0.7148 0.8240 0.3695; 0.8076 0.2886 0.2952; 0.2704 0.7413 0.2871"}}, "notes_on_the_results": {"doubts": ["This film has left the phase that it was cut from, so its values are those of the lowest form that was found, and its energy for each area isn't that phase's surface energy. ", "The bare film leaves this phase, so the energy of the change from it includes that, and is only rough. "]}, "run_times": ["a crystal's r²SCAN+rVV10 relaxation in VASP, with steps from PET-MAD, 6 runs (12 atoms): 264 to 519 s each on 8 vCPUs (AMD EPYC).", "a search of the faces with the learned potential PET-MAD, 5 runs (36 to 42 atoms): 311 to 597 s each on 16 vCPUs (AMD EPYC, Intel Xeon).", "a film's r²SCAN+rVV10 relaxation in VASP, with steps from PET-MAD, 18 runs (36 to 42 atoms): 412 to 2,589 s each on 16 vCPUs (AMD EPYC, Intel Xeon).", "relaxations with the learned potential PET-MAD, 3 runs (36 to 42 atoms): 33 to 85 s each on 8 vCPUs (AMD EPYC, Intel Xeon).", "a film's single points in VASP, in r²SCAN+rVV10, r²SCAN, PBEsol and the LDA, with Bader's charges by critic2, 2 runs (36 to 42 atoms): 592 to 635 s each on 16 vCPUs (AMD EPYC).", "a film's one-shot HSE06 single point in VASP, after one in r²SCAN+rVV10, 2 runs (36 to 42 atoms): 302 to 361 s each on 16 vCPUs (AMD EPYC).", "a film's HSE06 single point in VASP, after one in r²SCAN+rVV10, 2 runs (36 to 42 atoms): 1,267 to 1,451 s each on 32 vCPUs (AMD EPYC, Intel Xeon).", "a crystal's single points in VASP, in r²SCAN+rVV10, r²SCAN, PBEsol and the LDA, with Bader's charges by critic2, 2 runs (12 atoms): 144 to 257 s each on 8 vCPUs (AMD EPYC).", "a crystal's one-shot HSE06 single point in VASP, after one in r²SCAN+rVV10, 3 runs (12 atoms): 109 to 135 s each on 8 vCPUs (AMD EPYC).", "a crystal's HSE06 single point in VASP, after one in r²SCAN+rVV10 (12 atoms): 427 s on 16 vCPUs (AMD EPYC).", "a crystal's HSE06 single point in VASP, after one in r²SCAN+rVV10, 2 runs (12 atoms): 583 to 599 s each on 32 vCPUs (AMD EPYC).", "a crystal's r²SCAN+rVV10 relaxation in VASP, with steps from PET-MAD, 3 runs (12 to 24 atoms): 415 to 482 s each on 16 vCPUs (AMD EPYC).", "a crystal's single points in VASP, in r²SCAN+rVV10, r²SCAN, PBEsol and the LDA, with Bader's charges by critic2 (12 atoms): 176 s on 16 vCPUs (AMD EPYC).", "a film's relaxation in VASP, with steps from PET-MAD, with no result: 3,354 s on 16 vCPUs (Intel Xeon).", "a molecule's r²SCAN+rVV10 relaxation in VASP, and its single points in the other functionals (3 atoms): 457 s on 16 vCPUs (AMD EPYC)."]}